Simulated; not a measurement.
{"film": "amorphous Ga₂O₃", "defect": "one added H", "method": "Plane-wave PAW DFT in VASP 6.6.1, with the potentials In_d, Ga_d_GW, Zn, O and H, at 450 eV, in a periodic amorphous cell of about 72 metal atoms, made self-consistent at the one k-point (¼, ¼, ¼). Each run begins with a rough one in PBEsol, which in a charged cell gives a BRMIX warning, as it starts from neutral atoms. Every run is a single point at a structure that r²SCAN relaxed in our DFT code, in a cell that a learned potential had quenched. A defect's structure is a minimum from a search about one site. It needn't be the lowest there, nor its charge the stable one. The cell has one defect for about 100 O, and a uniform background cancels any charge. Its O are matched to the perfect film's by the least movement, which also names any vacant site, and a distance from the defect is from the nearest of that site and its H. The O K edge is the absorption of X-rays by one O's 1s electron, in the dipole approximation, as the mean of three polarisations. The cell is made self-consistent, without spin, with a whole 1s electron or half of one taken from that O and from the cell, in the meta-GGA r²SCAN or LAK. With that density held, the empty levels are found at four special k-points. A line's energy is its level, plus the cost in total energy of the whole hole in the same functional, plus one constant for each method, which puts crystalline ZnO's highest peak at 537.6 eV, the median of seven published spectra, which span 1.1 eV. Lines are Gaussians, 1 eV wide at half height, and there are no vibrations or excitations of a second electron. Everything is for 528 to 548 eV. The edge is where the cross-section first reaches 0.25 Mb, the mean energy is weighted by it, and a peak is a maximum that stands out by 3% of the highest. An initial-state shift is the depth of r²SCAN's 1s level with no hole, less the mean in the perfect cell. For that, the levels of the half of the atoms that lie furthest from the defect are aligned with the perfect cell's. The O is the hydroxyl's, or at a vacancy the one within 4 Å whose level the vacancy changes most, up or down. It's compared with the O at the same site of the perfect film. A film's spectrum would be the mean over all its O. The initial-state shifts aren't corrected for the charged defect's periodic images or background. In, Ga and Zn count as bonded to O within 2.65, 2.35 and 2.5 Å, and to H within 2.45, 2.2 and 2.25, and H to O within 1.3.", "film's_making": "The film is modelled by 8 cubic, periodic and stoichiometric cells of 180 atoms, with no surface and no hydrogen of their own. A learned potential cooled each from a melt, at 10 K/ps from 1,900 to 700 K, at no pressure. r²SCAN relaxed the cells to zero pressure, though a cube keeps a shear stress of about 1 GPa, and aged them: it put a vacancy (neutral, and +2) or a proton at each O, or a hydride beside each metal atom, relaxed, undid that and relaxed again, and kept any form that was over 0.04 eV lower with no O–O or metal–metal bond. A wider search can still find lower ones. A sputtered or ALD film isn't made so, and its structure may differ.", "known_errors": "At three sites in r²SCAN with a whole hole, a 3×3×3 mesh in place of the four k-points changed the cross-section by 1% on average, and moved the edge and peaks by at most 0.1 eV, though a faint peak can come or go. No larger cell was tried, and no second code has repeated a spectrum.", "lab_check": "Six measured peaks of crystalline β-Ga₂O₃, In₂O₃ and Mg(OH)₂ were compared with our nearest ones. On the scale that we had fixed beforehand, from the highest peaks of ZnO and MgO, r²SCAN's with a whole hole were 1.0 eV off on average, or 30% of the peaks' spacing, which misses our bar of 15%. That matched different peaks of MgO, so after seeing the spectra we set the scale here on ZnO alone. On it the miss is 0.5 eV (15%) with a whole hole in either functional, which is no fresh test. Half a hole does as well on the oxides, but gives no separate first peak in the hydroxide. The heights weren't checked, and we found no measured spectrum of a film like these or of a defect.", "series": "O K edges: added H atoms in amorphous Ga₂O₃", "cell": {"name": "cell 3, site 104", "atoms_with_no_defect": "Ga72 O108", "side_Å": 12.74, "film's_density_g/cm³": 5.26}, "charge": "+1", "hydrogen_is": "a hydroxyl", "atoms_within_4_Å_of_the_defect_or_described_below,_by_their_numbers_in_this_cell,_xyz_in_Å": "H 180: 0.00 0.00 0.00; O 105: 0.27 0.73 -0.59; O 85: -0.89 -1.40 0.91; O 117: 0.53 0.85 2.10; Ga 61: 0.82 2.09 0.69; O 87: -1.92 -0.67 -1.29; Ga 16: -0.67 -2.18 -0.83; Ga 60: -1.09 1.07 -1.96; Ga 7: -0.96 -0.14 2.51; Ga 22: -2.97 -0.66 0.32; O 104: -2.55 0.40 1.72; Ga 52: 1.57 -0.85 -2.57; O 134: 2.48 -1.68 -1.15; O 156: 0.15 0.23 -3.21; Ga 55: 0.17 -2.71 1.81; O 159: -2.51 1.93 -0.94; O 162: 2.64 2.06 0.18; O 151: 0.25 -2.26 -2.47; O 157: 0.52 -3.34 0.05; O 121: -0.27 3.39 -0.11; O 177: -0.24 -1.61 3.44; O 109: -0.44 2.68 -2.67; O 174: 3.60 -0.54 1.13; Ga 39: -2.13 3.28 0.26", "O": "atom 105", "is": "a hydroxyl's O", "neighbours_(and_how_many_O_each_metal_has)": "Ga at 1.95 Å (5 O), Ga at 1.96 Å (5 O); H at 0.975 Å", "from_the_defect_Å": 0.98, "in_the_perfect_film": "Ga at 1.85 Å (4 O), Ga at 1.97 Å (5 O), Ga at 2.13 Å (6 O)", "moved_from_there_Å": 0.56, "initial-state_shift_in_r²SCAN_eV": 0.62, "of_which_the_change_from_the_perfect_film_eV": 0.79, "absorption_in_the_perfect_film": {"cross-section_in_Mb_at_every_0.5_eV_from_528_eV": {"r²SCAN, whole hole": "0.00 0.00 0.00 0.00 0.00 0.00 0.01 0.03 0.10 0.21 0.37 0.64 1.12 1.53 1.28 0.81 0.73 0.75 0.73 0.77 0.84 0.86 0.78 0.66 0.62 0.63 0.65 0.60 0.52 0.47 0.39 0.31 0.26 0.25 0.26 0.27 0.29 0.29 0.27 0.28 0.29", "r²SCAN, half a hole": "0.00 0.00 0.00 0.00 0.00 0.00 0.02 0.05 0.11 0.20 0.30 0.50 0.88 1.32 1.25 0.97 0.94 0.92 0.87 0.88 0.96 1.04 1.02 0.91 0.80 0.82 0.86 0.79 0.74 0.66 0.52 0.41 0.35 0.33 0.32 0.34 0.35 0.32 0.31 0.32 0.33", "LAK, whole hole": "0.00 0.00 0.00 0.00 0.00 0.00 0.01 0.04 0.11 0.21 0.37 0.64 1.11 1.50 1.25 0.79 0.72 0.73 0.71 0.74 0.78 0.79 0.73 0.62 0.59 0.60 0.63 0.59 0.52 0.47 0.39 0.32 0.27 0.25 0.25 0.26 0.28 0.28 0.27 0.28 0.29"}, "peaks_in_eV_(and_Mb)": {"r²SCAN, whole hole": "534.6 (1.54), 538.4 (0.87)", "r²SCAN, half a hole": "534.7 (1.37), 538.6 (1.05), 540.9 (0.86)", "LAK, whole hole": "534.6 (1.51), 538.3 (0.79)"}, "edge_eV": {"r²SCAN, whole hole": 532.64, "r²SCAN, half a hole": 532.77, "LAK, whole hole": 532.64}, "mean_energy_eV": {"r²SCAN, whole hole": 538.5, "r²SCAN, half a hole": 538.93, "LAK, whole hole": 538.49}}, "absorption_with_the_defect": {"cross-section_in_Mb_at_every_0.5_eV_from_528_eV": {"r²SCAN, whole hole": "0.00 0.00 0.00 0.00 0.00 0.00 0.00 0.00 0.00 0.00 0.02 0.06 0.17 0.40 0.71 1.06 1.23 1.11 0.94 0.82 0.86 1.13 1.39 1.34 1.05 0.83 0.73 0.69 0.64 0.60 0.59 0.59 0.54 0.44 0.36 0.29 0.27 0.30 0.31 0.30 0.28", "r²SCAN, half a hole": "0.00 0.00 0.00 0.00 0.00 0.00 0.00 0.00 0.00 0.01 0.03 0.07 0.16 0.27 0.48 0.72 0.84 0.76 0.65 0.66 0.73 0.86 1.08 1.35 1.55 1.46 1.21 1.04 0.95 0.88 0.89 0.95 0.83 0.63 0.48 0.39 0.39 0.40 0.38 0.35 0.33", "LAK, whole hole": "0.00 0.00 0.00 0.00 0.00 0.00 0.00 0.00 0.00 0.00 0.02 0.05 0.16 0.37 0.66 1.02 1.23 1.18 0.96 0.81 0.81 1.03 1.33 1.35 1.06 0.82 0.71 0.65 0.60 0.56 0.56 0.58 0.57 0.48 0.40 0.33 0.28 0.29 0.31 0.30 0.28"}, "peaks_in_eV_(and_Mb)": {"r²SCAN, whole hole": "536.0 (1.23), 539.1 (1.42)", "r²SCAN, half a hole": "536.0 (0.84), 540.1 (1.56), 543.4 (0.95)", "LAK, whole hole": "536.1 (1.24), 539.2 (1.40)"}, "edge_eV": {"r²SCAN, whole hole": 534.2, "r²SCAN, half a hole": 534.42, "LAK, whole hole": 534.25}, "mean_energy_eV": {"r²SCAN, whole hole": 539.72, "r²SCAN, half a hole": 540.61, "LAK, whole hole": 539.77}}, "change_from_the_perfect_film_eV": {"edge": {"r²SCAN, whole hole": 1.55, "r²SCAN, half a hole": 1.65, "LAK, whole hole": 1.61}, "mean energy": {"r²SCAN, whole hole": 1.23, "r²SCAN, half a hole": 1.67, "LAK, whole hole": 1.28}}, "run_times": ["r²SCAN ground state, with core levels and field gradients, in VASP, 2 runs (180 to 181 atoms): 475 to 775 s each on 16 vCPUs (AMD EPYC, Intel Xeon).", "r²SCAN single point with a core hole, and its absorption at that density, in VASP, 2 runs (180 to 181 atoms): 2,319 to 2,548 s each on 16 vCPUs (AMD EPYC).", "r²SCAN single point with half a core hole, and its absorption at that density, in VASP, 2 runs (180 to 181 atoms): 1,753 to 1,762 s each on 16 vCPUs (Intel Xeon).", "LAK single point with a core hole, and its absorption at that density, in VASP, 2 runs (180 to 181 atoms): 2,341 to 2,343 s each on 16 vCPUs (AMD EPYC).", "LAK ground state, with core levels and field gradients, in VASP, 2 runs (180 to 181 atoms): 766 to 823 s each on 16 vCPUs (AMD EPYC, Intel Xeon)."]}